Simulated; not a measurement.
{"material": "P4/mbm YB₄(110) on I4/m Zr₅Te₄(110)", "family": "joints between two conductors", "design": {"substrate": "Zr5Te4", "film": "YB4", "fit": 1}, "method": "One abrupt interface between two stoichiometric slabs in vacuum, at 0 K, with the film strained to the substrate. Indices are on the axes of each space group's standard setting. Each crystal was relaxed beforehand in r²SCAN+rVV10 in VASP. The learned potential PET-MAD ranked its faces and endings, and with D3 chose the arrangement, and but for magnetic metals and some other magnets set the film's thinning and inner displacements and each slab's far face, which DFT holds as they are. r²SCAN+rVV10 in our DFT code (PAW, 480 eV, dipole correction) relaxed up to 6 Å on each side of the interface, and the same atoms of each slab alone, for up to three pairs of endings. The values are those of the pair with the highest work of separation less the cost of its two cuts, which is the potential's less what the bare slabs gain in DFT.", "check_against_measurements": {"summary": "The works were compared with published values for 30 pairs. The 6 pairs of solid elements, whose values rest on estimated surface energies, were 0.27 J/m² off (root mean square), but the 24 of a metal on a carbide, nitride or boride, mostly measured as liquid drops and then raised by 28% (the median by which the solid metals' calculated surface energies exceed their liquids' measured surface tensions), were 1.3 J/m² too high on average, and their differences hardly beat predicting none (1.15 against 1.26 J/m²). The work functions of 41 faces, nearly all of elements, were 0.31 eV off, and 0.11 eV too low on average. Works between other compounds, and the distance, are unchecked. About a fifth of the library was added after this comparison: most of its magnets, ordered alloys and semimetals, every crystal of over 24 atoms, and those with Pr, Nd or a noble gas.", "properties": {"work of separation": {"bar": "missed, with an error in a change of 1.18 J/m², against a bar of 0.45 and 1.44 for predicting no change", "least_change_taken_as_resolved": "1.45 J/m²"}, "contact potential": {"bar": "missed, with an error in a change of 0.41 eV, against a bar of 0.30 and 0.82 for predicting no change", "least_change_taken_as_resolved": "0.45 eV"}}}, "warnings": ["Nothing tests how far the two crystals would react in time, or whether this interface could be grown. Other faces, endings or oxygen contents can give very different values."], "substrate": {"formula": "Zr5Te4", "space_group": "I4/m", "lattice_lengths_A": [10.804, 10.804, 3.87], "face": "(110)", "cells_in_the_ending": 1, "outer_planes_before_relaxing": "ZrTe, Te at 0.8 Å, Zr at 2.1 Å, Zr at 2.5 Å", "on_the_relaxed_bare_face": "each element's outermost atom lies at a depth of 0.0 Å for Te and 0.4 Å for Zr", "bare_work_function_eV": 3.61}, "film": {"formula": "YB4", "space_group": "P4/mbm", "lattice_lengths_A": [7.096, 7.096, 4.013], "face": "(110)", "cells_in_the_ending": 1, "outer_planes_before_relaxing": "B, B₂ at 0.6 Å, YB₂ at 0.9 Å, B₄ at 1.6 Å", "on_the_relaxed_bare_face": "each element's outermost atom lies at a depth of 0.0 Å for B and 0.2 Å for Y", "note": "The lattice lengths are the unstrained crystal's, and the bare levels the strained film's.", "bare_work_function_eV": 4.45}, "fit": "3 cells of YB₄(110) on 4 of Zr₅Te₄(110), with [1-10] along [1-13], in 118.3 Å² and 252 atoms; the film is strained by +2.5% and −4.5% in the plane and +1.0% along its normal", "values": {"work_of_separation_J_per_m2": 1.68, "shortest_distance_across_A": 2.31, "contact_potential_eV": 0.84}, "standard_errors": {}, "definitions": {"work_of_separation_J_per_m2": "The energy to part the interface into two relaxed slabs, with the film still strained.", "shortest_distance_across_A": "The shortest distance between an atom of the substrate and one of the film.", "contact_potential_eV": "The film's work function less the substrate's, on the bare faces that join."}, "search": ["the learned potential PET-MAD, with D3's dispersion, relaxed 32 placings of 2 pairs of endings, and has a work of separation of 1.84 J/m² for this one", "Zr₅Te₄ ends, before relaxing and in one cell of its face, in ZrTe, Te at 0.8 Å, Zr at 2.1 Å, Zr at 2.5 Å", "YB₄ ends, before relaxing and in one cell of its face, in B, B₂ at 0.6 Å, YB₂ at 0.9 Å, B₄ at 1.6 Å"], "other_endings": ["in the same DFT with YB₄ ending in Y₂B₂, B at 0.9 Å, B₂ at 1.4 Å, YB₂ at 1.8 Å, which ranks 0.29 J/m² behind: contact potential −0.53 eV and work of separation 1.39 J/m², with a bare work function of 3.08 eV for YB₄ and B–Te nearest across (its joined cell's furthest atom, of Zr, moved 0.77 Å)"], "bonding": "shortest distance across 2.31 Å (B–Zr, the film's atom first); contacts within 1.17 times their covalent radii and 0.7 Å of both atoms' shortest: B–Zr 11.8 per nm² at 2.31–2.92 Å, B–Te 3.4 per nm² at 2.36–2.47 Å, Y–Te 1.7 per nm² at 3.07–3.27 Å, Y–Zr 0.8 per nm² at 3.17 Å", "structure": {"cell_A": [[5.804, 7.64, 0.0], [-9.674, 7.64, 0.0], [0.0, 0.0, 43.2]], "symbols": "Te Zr Te Zr Zr Zr Te Zr Te Te Zr Te Zr Zr Zr Te Zr Te Te Zr Te Zr Zr Zr Te Zr Te Te Zr Te Zr Zr Zr Te Zr Te Te Zr Te Zr Zr Zr Te Zr Te Te Zr Te Zr Zr Zr Te Zr Te Te Zr Te Zr Zr Zr Te Zr Te Te Zr Te Zr Zr Zr Te Zr Te Y Y B B B B B B B Y B B B B Y B B B B B Y Y B B B B B B B Y B B B B Y B B B B B Y Y B B B B B B B Y B B B B Y B B B B B Y Y B B B B B B B Y B B B B Y B B B B B Y Y B B B B B B B Y B B B B Y B B B B B Y Y B B B B B B B Y B B B B Y B B B B B Y Y B B B B B B B Y B B B B Y B B B B B Y Y B B B B B B B Y B B B B Y B B B B B Y Y B B B B B B B Y B B B B Y B B B B B", "substrate_atoms": 72, "positions_from_the_learned_potential_A": [[-1.94, 9.32, 7.35], [-7.74, 7.19, 7.7], [-3.87, 12.7, 8.13], [-3.87, 10.07, 9.43], [-5.8, 7.63, 9.95], [-1.93, 12.82, 10.36], [-1.93, 10.18, 11.66], [-3.87, 8.09, 12.37], [-3.87, 13.52, 12.45], [-3.87, 9.4, 15.0], [-3.87, 14.83, 15.08], [-1.91, 12.73, 15.73], [-1.95, 10.12, 17.09], [-3.88, 7.69, 17.53], [-3.75, 12.81, 17.96], [-3.84, 10.22, 19.32], [-1.97, 8.13, 20.18], [-1.95, 13.49, 20.17], [1.93, 9.32, 7.35], [-3.87, 7.19, 7.7], [-5.81, 5.06, 8.13], [0.0, 10.07, 9.43], [-1.94, 7.63, 9.95], [-3.87, 5.18, 10.36], [1.93, 10.18, 11.66], [-0.0, 8.09, 12.37], [-5.8, 5.88, 12.45], [-0.0, 9.4, 15.0], [-5.8, 7.19, 15.08], [-3.89, 5.1, 15.82], [1.93, 10.11, 17.11], [0.02, 7.64, 17.52], [-5.89, 5.21, 18.0], [-0.01, 10.15, 19.29], [2.2, 7.68, 21.11], [-3.82, 5.9, 19.94], [-5.81, 9.32, 7.35], [3.87, 7.19, 7.7], [1.93, 5.06, 8.13], [-7.74, 10.07, 9.43], [-3.87, 15.27, 9.95], [3.87, 5.18, 10.36], [-5.8, 10.18, 11.66], [-7.74, 8.09, 12.37], [1.93, 5.88, 12.45], [-7.74, 9.4, 15.0], [1.93, 7.19, 15.08], [-5.76, 12.73, 15.77], [-5.8, 10.08, 17.07], [-7.73, 7.63, 17.51], [1.89, 5.11, 17.82], [-7.74, 10.15, 19.26], [-5.8, 8.12, 20.17], [3.85, 5.62, 19.85], [-0.0, 1.68, 7.35], [-0.0, 7.19, 7.7], [-1.94, 5.06, 8.13], [-1.93, 2.44, 9.43], [1.93, 7.63, 9.95], [0.0, 5.18, 10.36], [-0.0, 2.54, 11.66], [3.87, 8.09, 12.37], [-1.93, 5.88, 12.45], [-1.93, 1.76, 15.0], [-1.93, 7.19, 15.08], [-0.04, 5.09, 15.69], [-0.03, 2.46, 17.11], [3.85, 7.64, 17.57], [-1.88, 5.2, 17.93], [-1.98, 2.5, 19.33], [-0.04, 0.5, 20.16], [0.05, 5.94, 19.96], [-7.13, 8.88, 35.82], [-3.53, 13.62, 35.82], [2.25, 4.27, 35.84], [3.21, 5.5, 35.85], [-0.18, 1.07, 35.18], [3.79, 6.3, 34.54], [1.67, 3.47, 34.54], [4.84, 7.64, 34.16], [0.63, 2.13, 34.16], [-5.33, 11.25, 34.12], [3.22, 7.56, 33.43], [-4.52, 13.69, 33.43], [-7.43, 9.84, 33.43], [0.32, 3.72, 33.43], [-8.23, 7.43, 32.72], [3.55, 5.98, 32.73], [1.92, 3.78, 32.73], [4.59, 7.33, 32.37], [0.88, 2.43, 32.37], [2.73, 4.88, 31.77], [-4.28, 12.64, 30.91], [-6.39, 9.87, 30.91], [5.1, 8.04, 30.91], [0.37, 1.73, 30.91], [2.73, 4.88, 30.07], [0.88, 2.44, 29.45], [4.59, 7.33, 29.45], [1.91, 3.8, 29.07], [3.55, 5.96, 29.07], [-8.23, 7.43, 29.12], [0.31, 3.72, 28.38], [-7.42, 9.86, 28.38], [-4.52, 13.68, 28.38], [3.21, 7.54, 28.38], [-5.33, 11.25, 27.64], [0.65, 2.14, 27.69], [4.82, 7.62, 27.69], [1.68, 3.51, 27.31], [3.78, 6.26, 27.3], [-0.16, 1.07, 26.71], [-7.15, 8.85, 25.83], [-3.51, 13.66, 25.83], [2.21, 4.2, 25.81], [3.26, 5.55, 25.86], [-0.1, 1.06, 25.02], [3.79, 6.3, 24.45], [1.68, 3.51, 24.32], [4.86, 7.64, 24.07], [0.66, 2.15, 24.0], [-5.37, 11.28, 23.93], [3.26, 7.63, 23.42], [-4.53, 13.71, 23.31], [-7.43, 9.86, 23.22], [0.3, 3.69, 23.24], [-8.2, 7.42, 22.85], [3.54, 6.06, 22.74], [1.86, 3.75, 22.47], [4.61, 7.4, 22.29], [0.82, 2.33, 22.19], [2.67, 5.05, 21.85], [-0.68, 3.78, 35.82], [2.92, 8.53, 35.82], [-0.97, 6.82, 35.84], [-0.01, 8.05, 35.85], [-3.41, 3.62, 35.18], [0.57, 8.84, 34.54], [-1.55, 6.02, 34.54], [1.61, 10.19, 34.16], [-2.6, 4.67, 34.16], [1.12, 6.16, 34.12], [-0.0, 10.11, 33.43], [1.93, 8.59, 33.43], [-0.98, 4.75, 33.43], [-2.91, 6.27, 33.43], [-1.78, 2.34, 32.72], [0.33, 8.53, 32.73], [-1.31, 6.33, 32.73], [1.37, 9.88, 32.37], [-2.35, 4.98, 32.37], [-0.49, 7.43, 31.77], [2.17, 7.55, 30.91], [0.06, 4.77, 30.91], [1.88, 10.58, 30.91], [-2.86, 4.28, 30.91], [-0.49, 7.43, 30.07], [-2.35, 4.98, 29.45], [1.36, 9.87, 29.45], [-1.31, 6.35, 29.07], [0.33, 8.51, 29.07], [-1.78, 2.34, 29.12], [-2.91, 6.27, 28.38], [-0.97, 4.77, 28.38], [1.93, 8.59, 28.38], [-0.01, 10.09, 28.38], [1.12, 6.16, 27.64], [-2.58, 4.69, 27.69], [1.59, 10.17, 27.69], [-1.54, 6.05, 27.31], [0.56, 8.8, 27.3], [-3.4, 3.61, 26.72], [-0.7, 3.72, 25.83], [2.97, 8.61, 25.87], [-1.01, 6.76, 25.86], [-0.0, 8.13, 25.85], [-3.42, 3.61, 25.04], [0.53, 8.83, 24.41], [-1.55, 6.02, 24.44], [1.59, 10.17, 24.04], [-2.58, 4.67, 24.1], [1.08, 6.18, 23.97], [0.03, 10.09, 23.23], [1.96, 8.61, 23.43], [-1.0, 4.72, 23.32], [-2.93, 6.22, 23.36], [-1.82, 2.41, 22.57], [0.39, 8.52, 22.6], [-1.36, 6.28, 22.67], [1.47, 9.82, 22.26], [-2.39, 4.92, 22.36], [-0.39, 7.3, 21.83], [-3.9, 6.33, 35.82], [-0.31, 11.07, 35.82], [-4.2, 9.37, 35.84], [-3.23, 10.59, 35.85], [-6.63, 6.17, 35.18], [-2.66, 11.39, 34.54], [-4.78, 8.56, 34.54], [-1.61, 12.73, 34.16], [-5.82, 7.22, 34.16], [-2.1, 8.7, 34.12], [-3.23, 12.65, 33.43], [-1.3, 11.14, 33.43], [-4.2, 7.3, 33.43], [-6.13, 8.82, 33.43], [-5.0, 4.88, 32.72], [-2.9, 11.08, 32.73], [-4.53, 8.88, 32.73], [-1.86, 12.43, 32.37], [-5.57, 7.52, 32.37], [-3.72, 9.98, 31.77], [-1.05, 10.1, 30.91], [-3.16, 7.32, 30.91], [-1.35, 13.13, 30.91], [-6.08, 6.82, 30.91], [-3.72, 9.97, 30.07], [-5.57, 7.53, 29.45], [-1.86, 12.42, 29.45], [-4.54, 8.9, 29.07], [-2.9, 11.05, 29.07], [-5.01, 4.89, 29.12], [-6.14, 8.82, 28.38], [-4.2, 7.31, 28.38], [-1.29, 11.13, 28.38], [-3.24, 12.64, 28.38], [-2.1, 8.7, 27.64], [-5.8, 7.23, 27.69], [-1.63, 12.72, 27.69], [-4.76, 8.6, 27.31], [-2.67, 11.35, 27.3], [-6.63, 6.15, 26.7], [-3.95, 6.26, 25.85], [-0.28, 11.12, 25.8], [-4.23, 9.31, 25.83], [-3.18, 10.65, 25.82], [-6.67, 6.17, 25.0], [-2.66, 11.32, 24.32], [-4.75, 8.6, 24.37], [-1.64, 12.69, 23.99], [-5.82, 7.24, 24.06], [-2.09, 8.67, 23.89], [-3.26, 12.61, 23.26], [-1.28, 11.13, 23.22], [-4.23, 7.25, 23.37], [-6.11, 8.83, 23.26], [-4.94, 4.82, 22.57], [-2.89, 11.04, 22.53], [-4.52, 8.73, 22.5], [-1.91, 12.4, 22.25], [-5.62, 7.41, 22.36], [-3.44, 9.69, 21.66]], "relaxed_positions_A": [[-1.94, 9.32, 7.35], [-7.74, 7.19, 7.7], [-3.87, 12.7, 8.13], [-3.87, 10.07, 9.43], [-5.8, 7.63, 9.95], [-1.93, 12.82, 10.36], [-1.93, 10.18, 11.66], [-3.87, 8.09, 12.37], [-3.87, 13.52, 12.45], [-3.87, 9.4, 15.0], [-3.87, 14.83, 15.08], [-1.92, 12.73, 15.73], [-1.94, 10.11, 17.11], [-3.86, 7.66, 17.53], [-3.76, 12.79, 17.97], [-3.83, 10.19, 19.3], [-1.99, 8.1, 20.19], [-1.94, 13.48, 20.17], [1.93, 9.32, 7.35], [-3.87, 7.19, 7.7], [-5.81, 5.06, 8.13], [0.0, 10.07, 9.43], [-1.94, 7.63, 9.95], [-3.87, 5.18, 10.36], [1.93, 10.18, 11.66], [0.0, 8.09, 12.37], [-5.8, 5.88, 12.45], [0.0, 9.4, 15.0], [-5.8, 7.19, 15.08], [-3.89, 5.09, 15.8], [1.91, 10.11, 17.14], [0.01, 7.61, 17.53], [-5.87, 5.13, 17.99], [-0.02, 10.06, 19.31], [2.14, 7.71, 21.06], [-3.83, 5.87, 19.92], [-5.81, 9.32, 7.35], [3.87, 7.19, 7.7], [1.93, 5.06, 8.13], [-7.74, 10.07, 9.43], [-3.87, 15.27, 9.95], [3.87, 5.18, 10.36], [-5.8, 10.18, 11.66], [-7.74, 8.09, 12.37], [1.93, 5.88, 12.45], [-7.74, 9.4, 15.0], [1.93, 7.19, 15.08], [-5.76, 12.74, 15.77], [-5.79, 10.1, 17.07], [-7.71, 7.61, 17.52], [1.9, 5.09, 17.84], [-7.72, 10.08, 19.27], [-5.73, 8.1, 20.18], [3.86, 5.62, 19.88], [-0.0, 1.68, 7.35], [-0.0, 7.19, 7.7], [-1.94, 5.06, 8.13], [-1.93, 2.44, 9.43], [1.93, 7.63, 9.95], [0.0, 5.18, 10.36], [0.0, 2.54, 11.66], [3.87, 8.09, 12.37], [-1.93, 5.88, 12.45], [-1.93, 1.76, 15.0], [-1.93, 7.19, 15.08], [-0.03, 5.07, 15.69], [-0.01, 2.46, 17.14], [3.83, 7.61, 17.58], [-1.89, 5.12, 17.93], [-2.0, 2.45, 19.33], [-0.06, 0.47, 20.17], [0.05, 5.92, 19.96], [-7.13, 8.88, 35.88], [-3.53, 13.63, 35.88], [2.25, 4.28, 35.91], [3.21, 5.51, 35.91], [-0.18, 1.08, 35.24], [3.79, 6.31, 34.6], [1.67, 3.48, 34.6], [4.83, 7.65, 34.22], [0.63, 2.13, 34.22], [-5.33, 11.26, 34.18], [3.22, 7.57, 33.49], [-4.52, 13.69, 33.49], [-7.43, 9.85, 33.5], [0.32, 3.73, 33.49], [-8.23, 7.44, 32.78], [3.55, 5.99, 32.79], [1.91, 3.79, 32.8], [4.59, 7.34, 32.43], [0.87, 2.44, 32.43], [2.73, 4.89, 31.83], [-4.28, 12.65, 30.97], [-6.39, 9.87, 30.98], [5.1, 8.04, 30.98], [0.36, 1.74, 30.98], [2.73, 4.89, 30.13], [0.88, 2.44, 29.52], [4.58, 7.33, 29.52], [1.91, 3.81, 29.13], [3.55, 5.97, 29.13], [-8.24, 7.44, 29.18], [0.31, 3.73, 28.44], [-7.42, 9.87, 28.44], [-4.52, 13.69, 28.44], [3.21, 7.55, 28.44], [-5.33, 11.26, 27.7], [0.65, 2.15, 27.75], [4.82, 7.63, 27.75], [1.68, 3.51, 27.37], [3.78, 6.26, 27.37], [-0.16, 1.07, 26.76], [-7.17, 8.85, 25.91], [-3.51, 13.68, 25.91], [2.2, 4.2, 25.86], [3.25, 5.57, 25.91], [-0.13, 1.08, 25.06], [3.79, 6.3, 24.48], [1.68, 3.5, 24.36], [4.85, 7.64, 24.11], [0.66, 2.16, 24.05], [-5.38, 11.3, 23.98], [3.27, 7.63, 23.42], [-4.53, 13.71, 23.35], [-7.44, 9.86, 23.26], [0.3, 3.69, 23.27], [-8.22, 7.42, 22.87], [3.53, 6.04, 22.78], [1.86, 3.75, 22.5], [4.61, 7.4, 22.3], [0.82, 2.33, 22.25], [2.69, 5.03, 21.87], [-0.68, 3.79, 35.88], [2.92, 8.54, 35.88], [-0.97, 6.83, 35.91], [-0.01, 8.05, 35.91], [-3.41, 3.63, 35.24], [0.57, 8.85, 34.6], [-1.56, 6.02, 34.6], [1.61, 10.2, 34.22], [-2.6, 4.68, 34.22], [1.12, 6.17, 34.18], [-0.0, 10.12, 33.49], [1.93, 8.6, 33.49], [-0.98, 4.76, 33.5], [-2.91, 6.28, 33.49], [-1.78, 2.34, 32.78], [0.33, 8.54, 32.79], [-1.31, 6.34, 32.8], [1.37, 9.89, 32.43], [-2.35, 4.98, 32.43], [-0.49, 7.44, 31.83], [2.17, 7.56, 30.97], [0.06, 4.78, 30.98], [1.88, 10.59, 30.98], [-2.86, 4.28, 30.98], [-0.49, 7.44, 30.13], [-2.35, 4.99, 29.52], [1.36, 9.88, 29.52], [-1.31, 6.36, 29.13], [0.32, 8.51, 29.13], [-1.79, 2.35, 29.18], [-2.92, 6.28, 28.44], [-0.97, 4.77, 28.44], [1.93, 8.59, 28.44], [-0.02, 10.1, 28.44], [1.12, 6.16, 27.7], [-2.58, 4.69, 27.75], [1.59, 10.18, 27.75], [-1.54, 6.06, 27.37], [0.56, 8.81, 27.37], [-3.4, 3.61, 26.77], [-0.71, 3.73, 25.9], [2.97, 8.6, 25.92], [-1.02, 6.77, 25.91], [0.01, 8.13, 25.9], [-3.4, 3.6, 25.08], [0.56, 8.83, 24.44], [-1.55, 6.02, 24.47], [1.6, 10.18, 24.07], [-2.58, 4.69, 24.14], [1.09, 6.18, 24.03], [0.04, 10.11, 23.27], [1.96, 8.61, 23.45], [-1.01, 4.73, 23.35], [-2.93, 6.24, 23.39], [-1.82, 2.42, 22.6], [0.38, 8.52, 22.66], [-1.35, 6.29, 22.7], [1.46, 9.82, 22.29], [-2.4, 4.93, 22.4], [-0.4, 7.33, 21.86], [-3.91, 6.34, 35.88], [-0.31, 11.08, 35.88], [-4.2, 9.37, 35.91], [-3.24, 10.6, 35.91], [-6.63, 6.17, 35.24], [-2.66, 11.4, 34.6], [-4.78, 8.57, 34.6], [-1.62, 12.74, 34.22], [-5.82, 7.23, 34.22], [-2.11, 8.71, 34.18], [-3.23, 12.66, 33.49], [-1.3, 11.15, 33.49], [-4.21, 7.3, 33.5], [-6.13, 8.82, 33.49], [-5.0, 4.89, 32.78], [-2.9, 11.08, 32.79], [-4.54, 8.88, 32.8], [-1.86, 12.44, 32.43], [-5.58, 7.53, 32.43], [-3.72, 9.98, 31.83], [-1.05, 10.1, 30.97], [-3.17, 7.33, 30.98], [-1.35, 13.14, 30.98], [-6.09, 6.83, 30.98], [-3.72, 9.98, 30.13], [-5.57, 7.54, 29.52], [-1.87, 12.43, 29.52], [-4.54, 8.91, 29.13], [-2.9, 11.06, 29.13], [-5.01, 4.89, 29.18], [-6.14, 8.82, 28.44], [-4.2, 7.32, 28.44], [-1.3, 11.14, 28.44], [-3.24, 12.64, 28.44], [-2.11, 8.71, 27.7], [-5.8, 7.24, 27.75], [-1.63, 12.72, 27.75], [-4.77, 8.61, 27.37], [-2.67, 11.36, 27.37], [-6.63, 6.16, 26.76], [-3.95, 6.27, 25.92], [-0.26, 11.12, 25.87], [-4.23, 9.31, 25.88], [-3.18, 10.66, 25.87], [-6.67, 6.16, 25.05], [-2.68, 11.33, 24.35], [-4.76, 8.61, 24.41], [-1.64, 12.7, 24.02], [-5.82, 7.25, 24.1], [-2.08, 8.67, 23.97], [-3.26, 12.61, 23.29], [-1.28, 11.14, 23.25], [-4.24, 7.27, 23.4], [-6.12, 8.83, 23.33], [-4.94, 4.85, 22.58], [-2.89, 11.02, 22.55], [-4.54, 8.77, 22.56], [-1.91, 12.41, 22.27], [-5.63, 7.44, 22.39], [-3.45, 9.69, 21.69]], "largest_force_eV_per_A": 0.05}, "run_times": ["structure search with the learned potential PET-MAD and D3 (252 atoms): 528 s on 16 vCPUs (AMD EPYC).", "r²SCAN+rVV10 relaxation of a slab in our DFT code, 5 runs (72 to 252 atoms): 78 to 954 s each on 16 vCPUs (AMD EPYC, Intel Xeon).", "r²SCAN+rVV10 single point of a slab in our DFT code, 2 runs (252 atoms): 447 to 461 s each on 60 vCPUs (Intel Xeon).", "r²SCAN+rVV10 single point of a slab in our DFT code, 3 runs (72 to 180 atoms): 73 to 349 s each on 16 vCPUs (AMD EPYC, Intel Xeon)."]}